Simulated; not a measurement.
{"property": "capture of carriers at a defect's level", "host": "Hf₀.₅Zr₀.₅O₂ in hafnia's polar orthorhombic form, with Hf and Zr in alternate (001) planes", "formula": "HfZrO4", "space_group": "Pc", "defect": "Al on a site of Zr next to Sr on a site of Hf", "symbol": "Al_Zr–Sr_Hf", "level": "(-1/-2)", "method": "Every value is calculated by DFT, and not measured, in our plane-wave PAW DFT code. Each is under its method's name: the screened hybrid HSE06; DD-r²SCAN, which is r²SCAN with a share of 1/ε∞ = 0.205 of unscreened exact exchange; the middle-range hybrid HISS; or plain r²SCAN, whose gap is too narrow. The cell has 144 sites, on r²SCAN's lattice, with one mean-value k-point and smooth cutoffs centred on 510 eV (HSE06 and HISS) and 540 eV (DD-r²SCAN and r²SCAN). Each charge's start came from a search of many sites, shapes and spins in r²SCAN and HSE06, on an earlier build. HSE06 relaxed those starts. To find two states that a downhill path joins, one charge's structure is then given the other charge and relaxed. Each method relaxed both states at those spins, and followed each along the line through the minima, with closed shells kept unpolarised. Lower electronic states were searched for at both minima's structures, and not at the other points. The points take a looser SCF tolerance than the default, which moved a test's energy by under 0.2 meV. Where the carrier leaves its orbital on the defect, the difference of the two curves is extended as a straight line. Levels have Kumagai and Oba's correction (Phys. Rev. B 89, 195205), and count from that method's own band edges. The ions beyond the cell are added, as a second vibration that a point charge displaces, to the relaxation energies, Huang–Rhys factors, light, barriers and cross-sections. Cross-sections follow Alkauskas, Yan and Van de Walle (Phys. Rev. B 90, 075202), on each method's anharmonic curves. All take HSE06's electron–phonon coupling with the bands within 26 meV of the edge, uncorrected for the cell's charge, and a point charge's Sommerfeld factor at HSE06's harmonic mean mass. That analysis is by our own code. There is no spin–orbit coupling, dispersion term, vibrational entropy or narrowing of the gap by vibrations.", "lab_check": {"result": "This kind missed most of the marks that were set before it was compared with measurements. Only its levels passed. The figures are HSE06's, mostly for Si, Ge and GaN, and no gate oxide or silicon nitride was checked.", "levels": "Passed in HSE06 and DD-r²SCAN, and missed in the other two. 55 of 57 were found, and missed by 0.13 eV on average (10% of the gap), and by up to 0.67. DD-r²SCAN's missed by 0.13, HISS's by 0.18 and r²SCAN's by 0.28. Differences within a host missed by 0.14 eV, which is 90% of their mean size, though those over 0.2 eV had the right sign in 93% of pairs. The only three in oxides (Ga₂O₃ and ZnO) were all about 0.4 eV too shallow (34 to 71% of their depth). HSE06's gaps of GaN and AlN are 8% too narrow, and the other hybrids' 5 to 16% too wide. Oxides' gaps may be further off.", "relaxation_energies": "Missed. 20 were too large by 0.17 eV on average (53% of the measured mean), as an offset and not a factor, and the other hybrids' were larger still. In GaN about 0.07 eV of that comes from how the measured ones are defined. Changes within a host were good to 28%, and those over 0.1 eV had the right sign in 96% of pairs. Ten phonon energies were 37% too low, largely as they leave out the ions beyond the cell.", "light": "Missed. All 16 energies were too low, by 0.45 eV on average (17%; DD-r²SCAN's missed by 12% and HISS's by 11%) and by up to 1.3 in ZnO, though changes over 0.2 eV within a host all had the right sign. Ten widths in GaN were within 11% on average, but their order was unreliable.", "cross_sections": "Missed badly. 30 of 44 got a value. The 16 that release under three times their relaxation energy were off by a median factor of 10, and by up to 10⁵. The other 14 were off by a median factor of about 6,000, and by up to 10¹⁰ or more, nearly all too low, as were all 7 at attractive centres.", "barriers": "Missed. The cross-sections' own had a value for only 11, which missed by 0.02 eV on average, or as much as their size. Of the 16 classical barriers on the curves, 8 were under 0.1 eV, and the rest were 0.12 to 2.3 eV. So a high barrier or a small cross-section here doesn't show that the real capture is slow."}, "known_error": "A random sample, of 69 levels of 25 defects, was repeated in HSE06 in a cell about twice as large, at one k-point. In gaps over 2 eV the levels moved by 0.3% of the gap on average, the relaxation energies by 1.5% of their mean and the barriers by 5% of theirs. In narrower gaps those were 1.3%, 7% and 27%, the last mostly in a few cases. Cross-sections typically moved under twofold, but at worst by over 10⁵ (in Ge). By the later, fuller set of those repeats, about one in nine distances between the minima, and one in seven Huang–Rhys factors, moved by 10% or more. Searching 26 crossings in all coordinates changed their barriers by about 20% of their mean, and lowered 5 by over 0.1 eV. In a small cell, VASP's HSE06 repeated 172 sums of the two relaxation energies to 0.3% of their mean in the wider gaps, and to 0.5% in the narrower. In one more it ended in another electronic state, and was 55% higher. A barrier that rests on an extended curve is rough. Searching 61 defects again, with three times the random moves, found a lower state at 7 of their 183 stable charges (4%).", "definitions": "Q is the mass-weighted distance along the straight line from the higher charge's minimum (x = 0) to the lower's (x = 1). A charge's relaxation energy is its energy at the other's structure above its own minimum. Its phonon energy is from the cell's curvature along Q about that minimum, and its Huang–Rhys factor counts the phonons in its relaxation. A barrier on the curves is the least classical energy at which the two states meet, with the carrier at its band's edge. Tunnelling or a crossing off the line can make a real activation energy far lower, and a repulsive centre's field adds to it. Marcus's is (released − λ)²/4λ, for the mean relaxation energy λ, where the two are within twofold. A capture is inverted if it releases more than the final charge's relaxation energy. Light's energies are vertical ones, between the level and that band's edge. They're given where they lie in the gap and both charges keep the carrier on the defect, and don't show that it glows. A width is at half height, for a Gaussian. It takes one vibration along the line for all those in the cell, and so is narrower than they would give wherever soft and stiff ones both take part. A cross-section is for direct capture by many phonons alone, into one final structure, and is the coefficient over √(3kT/m), with the density-of-states mass. It leaves out capture through excited or hydrogen-like states, other vibrations, Auger capture and light, so a real one can be far larger. The carrier is taken to be in its band, though many oxides trap holes by themselves. A host's atom between the sites, with an empty site beside it, has sometimes just swung aside by about 1 Å, with its bonds whole. A small v is a vacancy.", "notes_with_values_in_HSE06_unless_they_name_another_method": ["In this host HSE06 traps a hole with no defect, about 0.35 eV from its band's edge. So a defect binds one only by as much as its level is deeper than that.", "Some of these results are doubtful; see the notes after them."], "band_gap_eV": {"HSE06": 5.62, "DD-r²SCAN": 6.33, "HISS": 6.49, "r²SCAN": 4.47}, "level_above_valence_band_eV": {"HSE06": 2.24, "DD-r²SCAN": 2.42, "HISS": 2.84, "r²SCAN": 1.19}, "distance_between_the_minima_u½Å": {"HSE06": 3.49, "DD-r²SCAN": 3.67, "HISS": 4.25, "r²SCAN": 3.62}, "longest_move_of_an_atom_Å": {"HSE06": 0.46, "DD-r²SCAN": 0.53, "HISS": 0.66, "r²SCAN": 0.44}, "part_of_each_relaxation_energy_from_ions_beyond_the_cell_eV": 0.29, "states": [{"charge": -1, "net_spin_μB": 0, "structure_in_HSE06": "One O lies between the sites, with 1 O at 1.45 Å, 1 Al at 1.89 Å, 1 Hf at 2.50 Å, 1 Zr at 2.74 Å and 1 Sr at 2.75 Å. One Al lies 0.49 Å from a 7-fold site of Zr, with 5 O at 1.83 to 1.89 Å. One Sr lies 0.33 Å from a 7-fold site of Hf, with 8 O at 2.35 to 2.75 Å. A 3-fold site of O is empty, 1.31 Å from the O, 2.57 Å from the Al and 1.73 Å from the Sr.", "relaxation_energy_eV": {"HSE06": 2.68, "DD-r²SCAN": 2.8, "HISS": 3.68, "r²SCAN": 1.61}, "phonon_energy_meV": {"HSE06": 76, "DD-r²SCAN": 78, "HISS": 89, "r²SCAN": 68}, "Huang_Rhys_factor": {"HSE06": 35.0, "DD-r²SCAN": 36.0, "HISS": 42.0, "r²SCAN": 23.0}}, {"charge": -2, "net_spin_μB": 1, "structure_in_HSE06": "One Al lies 0.33 Å from a 7-fold site of Zr, with 5 O at 1.84 to 2.01 Å. One Sr lies on a 7-fold site of Hf, with 8 O at 2.34 to 2.79 Å. Those two atoms are 3.72 Å apart.", "relaxation_is_a_rough_one_from_an_extended_curve_in": "HSE06, HISS and r²SCAN", "relaxation_energy_eV": {"HSE06": 3.95, "DD-r²SCAN": 3.75, "HISS": 4.42, "r²SCAN": 3.6}, "phonon_energy_meV": {"HSE06": 39, "DD-r²SCAN": 35, "HISS": 29, "r²SCAN": 34}, "Huang_Rhys_factor": {"HSE06": 97.0, "DD-r²SCAN": 100.0, "HISS": 150.0, "r²SCAN": 100.0}}], "electron_capture": {"reaction": "Al_Zr–Sr_Hf(-1) + e⁻ → Al_Zr–Sr_Hf(-2)", "centre": "repulsive", "energy_released_eV": {"HSE06": 3.38, "DD-r²SCAN": 3.91, "HISS": 3.66, "r²SCAN": 3.27}, "barrier_rests_on_an_extended_curve_in": "HSE06, DD-r²SCAN, HISS and r²SCAN", "barrier_on_the_curves_eV": {"HSE06": 0.03, "DD-r²SCAN": 0.0, "HISS": 0.05, "r²SCAN": "0.0 to 0.1, by where the extension begins"}, "Marcus's_barrier_eV": {"HSE06": 0.0, "DD-r²SCAN": 0.03, "HISS": 0.01}, "emitted_light_eV": {"DD-r²SCAN": 0.15}, "no_cross_section": "No usable electron–phonon coupling was obtained."}, "hole_capture": {"reaction": "Al_Zr–Sr_Hf(-2) + h⁺ → Al_Zr–Sr_Hf(-1)", "centre": "attractive", "energy_released_eV": {"HSE06": 2.24, "DD-r²SCAN": 2.42, "HISS": 2.84, "r²SCAN": 1.19}, "barrier_rests_on_an_extended_curve_in": "r²SCAN", "barrier_on_the_curves_eV": {"HSE06": 0.07, "DD-r²SCAN": 0.05, "r²SCAN": "0.1 to 0.3, by where the extension begins"}, "Marcus's_barrier_eV": {"HSE06": 0.09, "DD-r²SCAN": 0.06, "HISS": 0.09}, "absorbed_light_that_frees_the_carrier_eV": {"DD-r²SCAN": 6.18}, "no_cross_section": "No usable electron–phonon coupling was obtained."}, "agreement_between_methods": {"the_level_lies": {"in the gap's lower half": "HSE06, DD-r²SCAN, HISS and r²SCAN"}, "the_lower_barrier_on_the_curves_is": {"neither, within 0.05 eV or both too high": "HSE06 and DD-r²SCAN", "the electron's": "HISS"}, "the_electron's_capture_is": {"not inverted": "HSE06, HISS and r²SCAN", "inverted": "DD-r²SCAN"}, "the_hole's_capture_is": {"not inverted": "HSE06, DD-r²SCAN, HISS and r²SCAN"}, "range_of_λ_among_the_hybrids_as_percent_of_its_mean": 22}, "atoms_in_HSE06": {"orbital_that_takes_the_carrier": "By Löwdin's projections at x = 0.5 and one k-point, which can make like atoms differ, it has 44% on O1 (mostly p) and 38% on O2 (mostly p), and 1% on the half of the atoms that is furthest from the defect.", "bonds_and_near_distances_that_change_most_Å_from_-1_to_-2": ["O1–O2 1.448 → 2.208", "O1–Sr1 2.754 → 2.477", "O1–Hf1 2.504 → 2.231", "Hf2–O2 2.316 → 2.071", "Zr1–O1 2.744 → 2.866", "O5–Al1 1.890 → 2.012"], "columns": "atom | place at x = 0, in Å from the defect's middle | move to x = 1, in Å | moments at x = 0 and 1, in μB | Bader charges likewise", "nearest_atoms": ["Al1 | 0.66 1.16 -1.44 | -0.12 -0.06 0.10 | 0.00 0.01 | 2.58 2.58", "Sr1 | 0.38 -1.43 1.32 | 0.04 -0.04 0.03 | 0.00 0.01 | 1.61 1.60", "O1 | -0.75 0.26 -0.54 | 0.17 0.01 0.43 | 0.00 0.55 | -0.82 -1.12", "O2 | -1.58 -0.03 -1.69 | 0.02 -0.12 -0.35 | 0.00 0.35 | -0.76 -1.13", "O3 | 1.20 -0.49 -2.03 | -0.02 -0.01 0.04 | 0.00 0.00 | -1.50 -1.50", "O4 | 1.47 1.98 0.00 | 0.02 0.03 0.01 | 0.00 0.01 | -1.51 -1.50", "O5 | 1.95 2.06 -2.47 | -0.04 -0.02 0.01 | 0.00 0.00 | -1.47 -1.45", "O6 | -0.60 2.20 -2.38 | -0.04 0.01 0.04 | 0.00 0.00 | -1.50 -1.50", "Hf1 | -2.14 1.14 1.34 | 0.07 -0.01 -0.03 | 0.00 0.01 | 2.75 2.76", "O7 | -0.91 -2.78 2.73 | -0.01 -0.01 0.01 | 0.00 0.00 | -1.36 -1.37", "O8 | 2.42 -0.54 0.50 | 0.02 -0.01 0.02 | 0.00 0.00 | -1.36 -1.36", "O9 | 1.19 -0.60 3.45 | 0.01 0.00 0.02 | 0.00 0.00 | -1.34 -1.34", "O10 | -1.14 -2.85 0.06 | 0.00 0.02 -0.01 | 0.00 0.00 | -1.37 -1.37", "O11 | -1.12 2.59 0.28 | 0.00 0.07 -0.01 | 0.00 0.01 | -1.34 -1.34", "Zr1 | -2.45 -1.82 -1.12 | 0.06 0.12 -0.01 | 0.00 -0.01 | 2.72 2.72", "Hf2 | -1.99 1.08 -3.68 | -0.01 -0.05 0.00 | 0.00 0.01 | 2.77 2.77", "Zr2 | 0.25 1.04 3.96 | 0.00 0.00 0.00 | 0.00 0.00 | 2.71 2.71", "Zr3 | -2.34 -1.68 3.88 | -0.01 0.00 0.00 | 0.00 0.00 | 2.74 2.73"]}, "curves_in_HSE06": {"columns": "x | Q in u½Å | the cell's energy in eV above its own minimum, of Al_Zr–Sr_Hf(-1) | of Al_Zr–Sr_Hf(-2). Brackets mark a point that the curve leaves out, as one charge's electrons are changing their state there or before it, and a dash one that wasn't obtained.", "points": ["-0.44 | -1.52 | 2.653 | –", "-0.34 | -1.19 | 1.443 | –", "-0.24 | -0.84 | 0.627 | (4.114)", "-0.16 | -0.57 | 0.263 | (3.724)", "0.00 | 0.00 | 0.000 | (3.242)", "0.25 | 0.87 | 0.379 | 1.904", "0.50 | 1.74 | 1.144 | 0.732", "0.75 | 2.62 | 1.895 | 0.158", "1.00 | 3.49 | 2.398 | 0.000", "1.23 | 4.28 | (2.668) | 0.104", "1.56 | 5.43 | (3.004) | 0.551", "1.93 | 6.73 | (3.623) | 1.333", "2.36 | 8.24 | – | 2.743"]}, "host_crystal": {"primitive_cell_Å": ["0.0000 5.0511 0.0000", "-0.0077 0.0000 5.0781", "5.2654 0.0000 -0.0080"], "supercell_matrix": [[-2, 1, -1], [1, -2, -1], [-1, -2, 1]], "nearest_image_Å": 12.5, "means_over_directions_in_r²SCAN": {"optical_permittivity": 4.88, "static_permittivity": 23.6, "mean_longitudinal_optical_phonon_meV": 83}, "masses_of_one_band_and_valley_in_HSE06": {"electron": {"density_of_states": 1.8, "harmonic_mean": 1.8}, "hole": {"density_of_states": 2.5, "harmonic_mean": 1.7}}}, "notes_on_the_results": {"notes_with_values_in_HSE06_unless_they_name_another_method": ["At the other charge's structure Al_Zr–Sr_Hf(-1) has a lower electronic state than the one whose values are given: by 0.61 eV in HSE06 (net spin 2 μB), 0.83 eV in DD-r²SCAN (net spin 2 μB), 1.12 eV in HISS (net spin 2 μB) and 0.35 eV in r²SCAN (net spin 2 μB).", "This Al_Zr–Sr_Hf(-2) lies 0.12 eV above the lowest that was found at that charge, and so is metastable. The level between the two charges' lowest states is at 2.12 eV from the valence band's edge.", "Al_Zr–Sr_Hf(-2) is never the lowest charge (a negative U), by at least 0.30 eV: -1 and -3 are equal at 1.82 eV from the valence band's edge.", "In DD-r²SCAN the carrier changes its orbital on the defect between the minima. The curves keep to one orbital, so barriers beyond that change are less sure.", "In HISS an atom moves by over 0.6 Å, so one straight vibration describes the change only roughly.", "In r²SCAN the relaxation energy of Al_Zr–Sr_Hf(-1) is from a calculated point that the curves leave out, where the carrier has partly spread. The extended curve passes above it, at 1.86 eV, since the spreading lowers that point and the extension can overshoot."]}, "run_times": ["HSE06 relaxation and search for lower electronic states in our DFT code, 4 runs (144 atoms): 27 to 41 s each on one H100.", "HSE06 in our DFT code: both charges' relaxations, the points of both curves, and the searches for lower electronic states (144 atoms): 272 s on one H100.", "HSE06 relaxation of the perfect supercell, and band edges in the primitive cell, in our DFT code (144 atoms): 24 s on one H200.", "HSE06 electron–phonon couplings with the band edges in our DFT code (144 atoms): 66 s on one H100.", "DD-r²SCAN in our DFT code: both charges' relaxations, the points of both curves, and the searches for lower electronic states (144 atoms): 402 s on one H100.", "DD-r²SCAN relaxation of the perfect supercell, and band edges in the primitive cell, in our DFT code (144 atoms): 24 s on one H200.", "HISS in our DFT code: both charges' relaxations, the points of both curves, and the searches for lower electronic states (144 atoms): 467 s on one H100.", "HISS relaxation of the perfect supercell, and band edges in the primitive cell, in our DFT code (144 atoms): 34 s on one H200.", "r²SCAN in our DFT code: both charges' relaxations, the points of both curves, and the searches for lower electronic states (144 atoms): 1,518 s on 32 vCPUs (AMD EPYC 9755).", "r²SCAN relaxation of the perfect supercell, and band edges in the primitive cell, in our DFT code (144 atoms): 17 s on 32 vCPUs (AMD EPYC)."]}